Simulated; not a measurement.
{"formula": "Sr2Al6O11", "space_group": "Pnnm", "property": "electric field gradients and quadrupole couplings", "method": {"name": "r²SCAN", "program": "dft", "known_error": "In our tests on 74 crystals, 83 quadrupole couplings of various elements lay typically 10% from the measured ones, and within 25% four times in five, though small ones can be far off."}, "notes": ["The gradients are for atoms at rest. Vzz is the tensor's principal value of largest size. A coupling is the size of eQVzz/h, for the isotope's tabulated quadrupole moment Q (Stone, IAEA, INDC(NDS)-0833, 2021). A site's number counts its element's sites in the structure's order.", "The remaining notes are on the crystal's structure and ground state.", "The gap in r²SCAN is typically 20 to 30% too narrow, by our tests."], "caution": "Some of these results are doubtful; see the notes after them.", "structure": {"cell": {"a": 4.883, "b": 21.936, "c": 8.404}, "sites": [["Sr", "4g", 0.0394, 0.1545, 0], ["Sr", "4g", 0.3815, 0.6386, 0], ["Al", "2a", 0, 0, 0], ["Al", "2c", 0, 0.5, 0], ["Al", "4e", 0, 0, 0.3331], ["Al", "8h", 0.0086, 0.4256, 0.321], ["Al", "8h", 0.119, 0.286, 0.2054], ["O", "4g", 0.062, 0.2965, 0], ["O", "4g", 0.3294, 0.4551, 0], ["O", "4g", 0.3269, 0.0558, 0], ["O", "8h", 0.0035, 0.6537, 0.3186], ["O", "8h", 0.0248, 0.7843, 0.2629], ["O", "8h", 0.1503, 0.9513, 0.163], ["O", "8h", 0.1772, 0.5481, 0.1583]], "relaxed_in": "r²SCAN", "starting_structure": "a measured one from the Crystallography Open Database"}, "values": {"sites": {"Sr1": {"Vzz_1e21_V_per_m2": 4.35, "asymmetry": 0.44, "isotope": "87Sr", "quadrupole_coupling_size_MHz": 32.1, "highest_NQR_line_MHz": 5.26}, "Sr2": {"Vzz_1e21_V_per_m2": -8.69, "asymmetry": 0.37, "isotope": "87Sr", "quadrupole_coupling_size_MHz": 64.1, "highest_NQR_line_MHz": 10.6}, "Al1": {"Vzz_1e21_V_per_m2": 2.43, "asymmetry": 0.01, "Vzz_axis": "towards a neighbouring O", "isotope": "27Al", "quadrupole_coupling_size_MHz": 8.6, "highest_NQR_line_MHz": 2.58}, "Al2": {"Vzz_1e21_V_per_m2": -1.1, "asymmetry": 0.07, "Vzz_axis": "at 13° to its shortest bond (to O)", "isotope": "27Al", "quadrupole_coupling_size_MHz": 3.91, "highest_NQR_line_MHz": 1.17}, "Al3": {"Vzz_1e21_V_per_m2": 0.47, "asymmetry": 0.13, "Vzz_axis": "at 62° to its shortest bond (to O)", "isotope": "27Al", "quadrupole_coupling_size_MHz": 1.65, "highest_NQR_line_MHz": 0.493}, "Al4": {"Vzz_1e21_V_per_m2": 1.4, "asymmetry": 0.61, "Vzz_axis": "towards a neighbouring O", "isotope": "27Al", "quadrupole_coupling_size_MHz": 4.95, "highest_NQR_line_MHz": 1.4}, "Al5": {"Vzz_1e21_V_per_m2": -0.83, "asymmetry": 0.4, "Vzz_axis": "at 19° to its shortest bond (to O)", "isotope": "27Al", "quadrupole_coupling_size_MHz": 2.95, "highest_NQR_line_MHz": 0.859}, "O1": {"Vzz_1e21_V_per_m2": 3.4, "asymmetry": 0.27, "isotope": "17O", "quadrupole_coupling_size_MHz": 2.11, "highest_NQR_line_MHz": 0.624}, "O2": {"Vzz_1e21_V_per_m2": -1.52, "asymmetry": 0.58, "isotope": "17O", "quadrupole_coupling_size_MHz": 0.938, "highest_NQR_line_MHz": 0.266}, "O3": {"Vzz_1e21_V_per_m2": -4.0, "asymmetry": 0.17, "isotope": "17O", "quadrupole_coupling_size_MHz": 2.47, "highest_NQR_line_MHz": 0.738}, "O4": {"Vzz_1e21_V_per_m2": 2.64, "asymmetry": 0.16, "isotope": "17O", "quadrupole_coupling_size_MHz": 1.63, "highest_NQR_line_MHz": 0.488}, "O5": {"Vzz_1e21_V_per_m2": 2.25, "asymmetry": 0.71, "isotope": "17O", "quadrupole_coupling_size_MHz": 1.39, "highest_NQR_line_MHz": 0.387}, "O6": {"Vzz_1e21_V_per_m2": -3.12, "asymmetry": 0.83, "isotope": "17O", "quadrupole_coupling_size_MHz": 1.93, "highest_NQR_line_MHz": 0.526}, "O7": {"Vzz_1e21_V_per_m2": -2.63, "asymmetry": 0.72, "isotope": "17O", "quadrupole_coupling_size_MHz": 1.63, "highest_NQR_line_MHz": 0.452}}}, "ground_state": {"method": "r²SCAN", "program": "dft", "energy_above_hull_meV_per_atom": 0, "magnetic_order": "none"}, "notes_on_the_results": {"notes": ["By Löwdin's projections, Al1's p orbital along the axis of Vzz holds 0.41 electrons, and the two across it 0.42 each on average; Al2's p orbital along the axis of Vzz holds 0.43 electrons, and the two across it 0.42 each on average; Al4's p orbital along the axis of Vzz holds 0.38 electrons, and the two across it 0.41 each on average. These counts move charge from anions to cations, so they compare only between sites with like neighbours, and to about 0.03 electron. So small an imbalance says little about the gradient.", "Where the asymmetry is near 1, Vzz's sign and axis say little."]}, "run_times": {"this_property": ["r²SCAN single point with electric field gradients (76 atoms, 48 k-points): 18 s on 16 vCPUs (AMD EPYC).", "r²SCAN single point (76 atoms, 48 k-points): 28 s on 16 vCPUs (AMD EPYC).", "Together these used 12 vCPU-minutes."]}}